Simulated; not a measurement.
{"formula": "Fe3Zn13", "space_group": "Amm2", "property": "magnetic ground state among collinear orders", "method": {"name": "r²SCAN", "program": "dft", "known_error": "On metals of V to Ni other than oxides and halides in our tests, it told rightly whether a magnet has a net moment or is an antiferromagnet in 82 of 96, made strong magnets' net moments 14% too large on average, and gave moments to 13 of 22 that have no magnetic order. Its competing phases and elements may have used any of our builds. Put on one zero, their energies agreed within 0.13 meV per atom in nine of ten, but about one magnetic run in fifty ended in another state."}, "notes": ["The moments are spins alone, and a site's is that within a sphere whose radius is about 0.4 of its atom's shortest bond.", "A label such as Fe1 counts that element's sites, in the structure's order.", "r²SCAN puts the magnetic metals Cr, Fe and Co too low in energy beside many of their compounds, so one that has been made can seem unstable, most of all where that element is among its competing phases.", "Plain r²SCAN's moments in the antiferromagnetic metals that we tested were about right where the measured ones are large, but 1 to 2 μB too high where those are about 2 μB or less. Plain r²SCAN also gives moments, small or large, to many metals that have no magnetic order."], "caution": "Some of these results are doubtful; see the notes after them.", "structure": {"cell": {"a": 5.35, "b": 8.666, "c": 9.304}, "sites": [["Fe", "2a", 0, 0, 0], ["Fe", "4c", 0.2383, 0, 0.2293], ["Zn", "2a", 0, 0, 0.4868], ["Zn", "2b", 0.5, 0, 0.4857], ["Zn", "2b", 0.5, 0, 0.9885], ["Zn", "4c", 0.2457, 0, 0.7448], ["Zn", "4d", 0, 0.2469, 0.3236], ["Zn", "4e", 0.5, 0.2411, 0.3184], ["Zn", "8f", 0.2474, 0.2452, 0.0731]], "relaxed_in": "r²SCAN", "starting_structure": "a calculated one from the Alexandria database"}, "values": {"magnetic_order": "antiferromagnetic", "kind_of_order_is_decided_in_this_method": false, "net_moment_μB_per_formula_unit": 0.0, "site_moments_μB": {"Fe1": [2.71, -2.71], "Fe2": [2.75, -2.75], "Zn3": [0.04, -0.04], "Zn6": [0.03, -0.03]}, "list_of_orders": [{"order": "the ground state's order (spins opposed in none of the Fe1–Fe2 pairs at 2.48 Å, none of the Fe2–Fe2 pairs at 2.80 Å and all of the Fe1–Fe2 pairs at 5.17 Å)", "energy_meV_per_magnetic_atom": -3.1}, {"order": "spins opposed in none of the Fe1–Fe2 pairs at 2.48 Å, none of the Fe2–Fe2 pairs at 2.80 Å and half of the Fe1–Fe2 pairs at 5.17 Å", "energy_meV_per_magnetic_atom": -1.2}, {"order": "parallel spins", "energy_meV_per_magnetic_atom": 0}, {"order": "spins opposed in all of the Fe1–Fe2 pairs at 2.48 Å, none of the Fe2–Fe2 pairs at 2.80 Å and half of the Fe1–Fe2 pairs at 5.17 Å", "energy_meV_per_magnetic_atom": 238}]}, "ground_state": {"method": "r²SCAN", "program": "dft", "energy_above_hull_meV_per_atom": 28}, "notes_on_the_results": {"notes": ["By their coarse meshes of k-points, the list's energies can be several meV off.", "The magnetic order is undecided, since the lowest states are too close to rank with confidence. One of them has a net moment of 7.7 μB per formula unit, and the values are for another. Spins are parallel out to 4.60 Å, and opposed in all of the Fe1–Fe2 pairs at 5.17 Å and in none of the Fe1–Fe1 pairs at 5.35 Å. The spins form alternating (010) layers, 4.3 Å apart.", "This is the lowest state found from 15 collinear starts. The list's distances and energies, per Fe, are from rougher runs with fewer k-points, on the structure relaxed from parallel spins. With the two compared states relaxed and with the full k-points, this state lies 1.3 meV per Fe below parallel spins. The list leaves out further states, from +37 up."]}}